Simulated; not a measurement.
{"formula": "Tc5Si3", "space_group": "I4/mcm", "property": "orbital make-up of the electronic states", "method": {"name": "r²SCAN, with Löwdin's projections of the states", "program": "our DFT code", "known_error": "In our tests on 61 crystals, our DFT code and VASP agreed within 0.05 eV on a centre and 1 point on a share nine times in ten, but another choice of orbitals often changes a share by 10 to 60% of itself, and typically moves a centre by 0.1 eV, or by 0.3 for an early metal's d and 0.7 for a metal's p."}, "notes": ["Our DFT code projects the states on free atoms' orbitals, made orthogonal by Löwdin's method, and our own script averages over energy, so counts and shares are approximate.", "A shell's centre is the mean energy of the middle 80% of its filled states, over all its element's atoms, and its marks are the means around their 10% and 90% points. Its count includes its share of the bonds, so a formally empty shell has one too.", "Energies are from the Fermi level, and states are counted down to −12 eV, or −17 for Si 3p. A shell may have gaps between its marks, so its centre is a mean and needn't be a level. Weight in a distant band can pull a mark far out, and the centre too.", "Densities of states are of both spins, and are converged to about 5%, except beside narrow peaks and in dips. Those at the Fermi level are averaged over about 0.1 eV, so beside a steep edge they take in its tail.", "The rest of the states lies in shells that aren't named, such as most elements' outer s, or in no orbital, as between the atoms. Most metals' empty p shells aren't projected on, so their neighbours' counts and shares take in part of that weight."], "structure": {"cell": {"a": 9.396, "c": 4.813}, "sites": [["Tc", "4b", 0, 0.5, 0.25], ["Tc", "16k", 0.0751, 0.2222, 0], ["Si", "4a", 0, 0, 0.25], ["Si", "8h", 0.1701, 0.6701, 0]], "relaxed_in": "r²SCAN", "starting_structure": "a calculated one from the Open Quantum Materials Database"}, "values": {"filled_shells": {"Tc 4d": {"electrons_per_atom": 6.2, "centre_eV": -3.09, "lower_mark_eV": -6.1, "upper_mark_eV": -0.5}, "Si 3p": {"electrons_per_atom": 2.7, "centre_eV": -4.87, "lower_mark_eV": -7.6, "upper_mark_eV": -2.3}}, "states_at_the_fermi_level_per_eV_per_atom": 0.82, "mean_states_per_eV_per_atom_in_ranges_from_the_fermi_level": {"−1.5 to 0 eV": 0.71, "−0.3 to 0 eV": 0.81, "0 to 0.3 eV": 0.8, "0 to 1.5 eV": 0.7}, "shares_at_the_fermi_level_percent": {"Tc 4d": 89, "Si 3p": 6, "the rest": 5}, "states_at_the_fermi_level_per_eV_per_atom_of_its_element": {"Tc 4d": 1.17, "Si 3p": 0.12}}, "ground_state": {"method": "r²SCAN", "program": "our DFT code", "energy_above_hull_meV_per_atom": 24, "magnetic_order": "none"}, "notes_on_the_results": {"notes": ["Within 1.5 eV of the Fermi level the density of states, per eV and atom and averaged over about 0.1 eV, is highest (0.99) at +1.40 eV. Within 1.5 eV of the Fermi level it is lowest (0.42) at +0.50 eV."]}, "run_times": {"this_property": ["Our DFT code, r²SCAN single point with density of states (16 atoms, 8×8×8 k-mesh, 15×15×15 k-mesh for the density of states): 37 s on 16 vCPUs (AMD EPYC)."]}}